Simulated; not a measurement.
{"formula": "AgCuIn2Sn2S8", "space_group": "Imm2", "property": "second-order optical susceptibility", "method": {"name": "r²SCAN perturbation theory to third order, for the electrons at low frequency with the ions held", "program": "The DFT code, with our own scripts for the figures over directions", "known_error": "In our tests on CdTe, ZnGeP₂, GaAs and ZnO, whose gaps in r²SCAN are under 1.5 eV, the largest entries were 1.2, 1.2, 1.35 and 3.2 times those measured with infrared light (ZnO's by Zu et al., arXiv:2304.14532), and a smaller entry was far rougher."}, "notes": ["The response has local fields but no excitons, and keeps r²SCAN's own gap, which is about 0.8 eV on its k-mesh, though a mesh can miss the band edges.", "d is half of χ⁽²⁾, in Voigt's notation with x, y and z along a, b and c. Symmetry, and Kleinman's at low frequency, gives the entries that aren't listed, and all change sign in the inverted crystal.", "A powder's d is Kurtz and Perry's root mean square over orientations, which ignores phase matching. The largest d is a size, without its sign.", "Copper's filled 3d levels lie too high in r²SCAN, which often makes the gap far too narrow, so the electrons' response may be several times too large.", "Where a cation has a lone pair, as Pb, Bi and Sn can, r²SCAN can greatly overstate the polar distortion, as it did in PbTiO₃ and Sn₂P₂S₆.", "The values leave out spin–orbit coupling.", "The remaining notes are on the crystal's structure and ground state.", "r²SCAN puts Cu's and Ag's filled d levels too high, so such a compound's gap is typically 0.6 to 1.1 eV too narrow, and can close."], "structure": {"cell": {"a": 7.56, "b": 7.547, "c": 10.67}, "sites": [["Ag", "2a", 0, 0, 0], ["Cu", "2b", 0, 0.5, 0.2332], ["In", "4d", 0, 0.2488, 0.6172], ["Sn", "4c", 0.25, 0, 0.3679], ["S", "4c", 0.2437, 0, 0.6101], ["S", "4c", 0.267, 0, 0.1305], ["S", "4d", 0, 0.2427, 0.3669], ["S", "4d", 0, 0.2672, 0.8636]], "relaxed_in": "r²SCAN", "starting_structure": "a calculated one from the Materials Project"}, "values": {"powder_d_pm_per_V": 25.2, "largest_d_with_pump_and_harmonic_polarised_alike_pm_per_V": 35.5, "light_polarised_for_that_d": "at θ = 59° from z and φ = 90° from x", "d_pm_per_V": {"d32": -34.6, "d33": 27.6, "d31": 17.7}, "refractive_indices_for_light_polarised": {"along a": 2.853, "along b": 2.87, "along c": 2.881}, "miller_ratio_pm_per_V": 0.067}, "ground_state": {"method": "r²SCAN", "program": "dft", "energy_above_hull_meV_per_atom": 9, "magnetic_order": "none"}, "notes_on_the_results": {"notes": ["Miller's ratio is the powder's d over the cube of the mean linear susceptibility. The run bounds its own numerical error at 0.33 pm/V in an entry of d."]}, "run_times": {"this_property": ["r²SCAN DFPT Raman tensors and χ⁽²⁾ with their ground state (14 atoms, 3×3×3 k-mesh, 8×8×8 k-mesh for the density and further k-points of its own for the field's response): 19 min on 16 vCPUs (Intel Xeon)."]}}